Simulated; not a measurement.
{"formula": "TiO2", "space_group": "Pbcn", "property": "phonon spectrum", "method": {"name": "harmonic phonons by finite displacements in r²SCAN", "program": "The DFT code for the forces and phonopy 4.13 for the interpolation, with our own scripts for the force constants and sums", "known_error": "In our tests of r²SCAN on insulators without moments, the highest optical frequency at Γ, without any longitudinal shift, was typically 1.3% from the measured one (91 crystals) and the entropy at 298 K 1.2% (62), with nine in ten within about 6 and 4%, but one soft polar mode was 30% too low."}, "notes": ["The force constants are from frozen waves at 9 distinct wavevectors, on a superlattice that is at least 13 Å across.", "The LO–TO splitting is from Born charges and ε∞ found by perturbation theory with r²SCAN.", "The optical frequencies at Γ are without the shift of the longitudinal modes.", "The sums over the modes are given whether or not the crystal survives to each temperature, and leave out anharmonicity and thermal expansion.", "An instability between the calculated wavevectors could be missed, as could a weak one to a uniform strain.", "The Debye temperature is that of a Debye spectrum with the same mean frequency, and can lie far from the usual one, which rests on the sound waves.", "The dispersion's lines are in the reciprocal axes of the conventional cell, and run from Γ up to the wave that doubles the primitive cell. A point with * is interpolated, which is least sure for the lowest branches, and can make a real mode imaginary. At ζ = 0 the longitudinal modes have their shift for that direction.", "Wavevectors q are in the reciprocal axes of the conventional cell.", "The remaining notes are on the crystal's structure and ground state.", "A real form can lie above another if it is made at high pressure or temperature. DFT can also misrank two forms, as r²SCAN puts rutile above anatase, and hcp Co above bcc.", "In a wide-gap oxide of Ti, V, Nb, Ta, Mo or W, the gap in r²SCAN is typically 0 to 15% below the measured edge of absorption, by our tests."], "values": {"has_imaginary_modes": false, "highest_frequency_cm-1": 850, "optical_frequencies_at_gamma_cm-1": [147, 170, 177, 200, 201, 232, 255, 295, 296, 303, 314, 321, 336, 346, 354, 362, 396, 422, 424, 429, 436, 440, 452, 484, 517, 529, 538, 550, 569, 625, 633, 709, 822], "highest_longitudinal_frequency_at_gamma_cm-1": 850, "frequencies_at_zone_boundary_cm-1": {"q = (0, 1/2, 0)": [92, 92, 138, 138, 211, 211, 233, 233, 265, 265, 290, 290, 316, 316, 333, 333, 358, 358, 382, 382, 425, 425, 431, 431, 466, 466, 507, 507, 539, 539, 593, 593, 656, 656, 812, 812], "q = (1/2, 0, 1/2)": [126, 126, 126, 126, 219, 219, 219, 219, 292, 292, 292, 292, 306, 306, 306, 306, 374, 374, 374, 374, 426, 426, 426, 426, 489, 489, 489, 489, 508, 508, 508, 508, 765, 765, 765, 765], "q = (1/2, 1/2, 0)": [127, 127, 194, 194, 195, 195, 257, 257, 273, 273, 281, 281, 304, 304, 310, 310, 354, 354, 371, 371, 436, 436, 442, 442, 463, 463, 480, 480, 554, 554, 564, 564, 681, 681, 816, 816], "q = (1/2, 0, 0)": [138, 138, 155, 155, 236, 236, 242, 242, 271, 271, 291, 291, 302, 302, 314, 314, 346, 346, 402, 402, 421, 421, 444, 444, 488, 488, 490, 490, 528, 528, 528, 528, 713, 713, 839, 839], "q = (0, 0, 1/2)": [138, 138, 140, 140, 197, 197, 241, 241, 241, 241, 257, 257, 341, 341, 352, 352, 371, 371, 389, 389, 432, 432, 442, 442, 457, 457, 471, 471, 521, 521, 548, 548, 762, 762, 787, 787], "q = (1/2, 1/2, 1/2)": [142, 142, 142, 142, 193, 193, 193, 193, 284, 284, 284, 284, 322, 322, 322, 322, 389, 389, 389, 389, 421, 421, 421, 421, 459, 459, 459, 459, 535, 535, 535, 535, 754, 754, 754, 754], "q = (0, 1/2, 1/2)": [153, 153, 153, 153, 242, 242, 242, 242, 275, 275, 275, 275, 325, 325, 325, 325, 379, 379, 379, 379, 442, 442, 442, 442, 468, 468, 468, 468, 526, 526, 526, 526, 771, 771, 771, 771]}, "dispersion_cm-1": {"(ζ, 0, 0)": {"ζ = 0": [0, 0, 0, 147, 170, 177, 200, 232, 255, 292, 295, 297, 303, 314, 321, 336, 346, 362, 396, 422, 424, 429, 436, 440, 452, 479, 517, 529, 538, 550, 569, 625, 633, 709, 822, 850], "ζ = 1/4*": [71, 94, 150, 160, 177, 218, 225, 229, 269, 271, 292, 300, 302, 315, 319, 327, 333, 357, 403, 411, 414, 422, 423, 456, 469, 496, 499, 509, 521, 549, 555, 570, 680, 712, 835, 835], "ζ = 1/2": [138, 138, 155, 155, 236, 236, 242, 242, 271, 271, 291, 291, 302, 302, 314, 314, 346, 346, 402, 402, 421, 421, 444, 444, 488, 488, 490, 490, 528, 528, 528, 528, 713, 713, 839, 839]}, "(0, ζ, 0)": {"ζ = 0": [0, 0, 0, 147, 170, 177, 200, 201, 232, 255, 295, 296, 314, 321, 336, 346, 354, 362, 396, 400, 422, 424, 429, 440, 452, 484, 517, 529, 538, 550, 569, 625, 633, 662, 802, 822], "ζ = 1/4*": [48, 66, 126, 138, 161, 203, 206, 211, 253, 277, 296, 301, 320, 321, 326, 331, 349, 362, 390, 403, 406, 430, 431, 440, 452, 487, 498, 533, 534, 542, 574, 616, 641, 663, 803, 821], "ζ = 1/2": [92, 92, 138, 138, 211, 211, 233, 233, 265, 265, 290, 290, 316, 316, 333, 333, 358, 358, 382, 382, 425, 425, 431, 431, 466, 466, 507, 507, 539, 539, 593, 593, 656, 656, 812, 812]}, "(0, 0, ζ)": {"ζ = 0": [0, 0, 0, 147, 170, 177, 201, 232, 252, 295, 296, 303, 314, 321, 336, 346, 354, 359, 362, 396, 424, 429, 436, 440, 452, 484, 517, 529, 529, 538, 569, 625, 633, 709, 822, 824], "ζ = 1/4*": [74, 85, 151, 164, 178, 199, 221, 223, 239, 244, 249, 287, 318, 318, 361, 362, 369, 382, 386, 389, 403, 419, 430, 450, 450, 487, 498, 506, 528, 530, 538, 584, 695, 751, 805, 812], "ζ = 1/2": [138, 138, 140, 140, 197, 197, 241, 241, 241, 241, 257, 257, 341, 341, 352, 352, 371, 371, 389, 389, 432, 432, 442, 442, 457, 457, 471, 471, 521, 521, 548, 548, 762, 762, 787, 787]}}, "density_of_states": {"bin_width_cm-1": 50, "percent_of_modes": [0, 1, 6, 7, 8, 11, 11, 10, 11, 10, 10, 3, 0, 2, 3, 3, 3]}, "mean_frequency_cm-1": 393, "mean_frequency_by_element_cm-1": {"Ti": 295, "O": 442}, "debye_temperature_of_the_mean_frequency_K": 753, "widest_gap_cm-1": 8, "branch_groups": [{"branches": 32, "range_cm-1": [0, 625], "kinetic_energy_percent": {"O": 64, "Ti": 36}}, {"branches": 4, "range_cm-1": [633, 850], "kinetic_energy_percent": {"O": 89, "Ti": 11}}], "zero_point_energy_meV_per_atom": 73.0, "vibrational_free_energy_meV_per_atom": {"50 K": 73, "100 K": 72, "200 K": 66, "298 K": 54, "600 K": -20, "1000 K": -173}, "vibrational_entropy_J_per_K_mol_atoms": {"50 K": 0.4, "100 K": 2.5, "200 K": 9.2, "298 K": 15.7, "600 K": 30.4, "1000 K": 42.4}, "isochoric_heat_capacity_J_per_K_mol_atoms": {"50 K": 1.3, "100 K": 5.6, "200 K": 13.9, "298 K": 18.4, "600 K": 22.9, "1000 K": 24.2}, "isochoric_specific_heat_at_298_K_J_per_g_K": 0.691, "mean_on_site_force_constant_N_per_m": {"Ti": 315, "O": 210}, "rms_displacement_along_one_axis_at_298_K_Å": {"Ti": 0.067, "O": 0.071}, "rms_displacement_along_one_axis_at_0_K_Å": {"Ti": 0.04, "O": 0.053}, "rms_displacement_by_axis_at_298_K_Å": {"Ti": {"a": 0.068, "b": 0.067, "c": 0.066}, "O": {"a": 0.071, "b": 0.073, "c": 0.069}}}, "measured": ["The measured standard entropy is 15.83 J/(K·mol of atoms), at standard temperature, from the measured heat capacity (Yong et al., Physics of the Earth and Planetary Interiors, 2014).", "A measured entropy includes any share of the spins and of the conduction electrons, and what expansion adds, which a value at a fixed volume leaves out.", "Measured on TiO2 (rutile, P42/mnm): Debye temperature 780.1 K (298 K, from elastic constants, Hill average of single-crystal elastic constants, ultrasonic pulse).", "Measured on TiO2 (rutile, P42/mnm): Debye temperature 758 K.", "Measured on TiO2 (phase not stated): Debye temperature 778 K (calorimetric).", "Measured on TiO2 (rutile, P42/mnm): heat capacity 56.4 J/(mol K) (298.15 K, 97.9% pure sample).", "Measured on TiO2 (rutile, P42/mnm): heat capacity 55 J/(mol K) (298 K).", "Measured on TiO2 (phase not stated): heat capacity 58.2 J/(mol K).", "Measured on TiO2 (rutile, P42/mnm): highest zone-centre phonon 826 cm⁻¹ (B2g, highest Raman-active mode).", "Measured on TiO2 (rutile, P42/mnm): highest zone-centre phonon 826 cm⁻¹ (Raman-active B2g mode).", "Measured on TiO2 (rutile, P42/mnm): highest zone-centre phonon 826 cm⁻¹ (single crystal, B2g mode).", "Measured: standard entropy 46.5 J/(mol K), or 15.5 J/(K·mol of atoms) (polycrystal, 298.15 K, relaxation calorimetry).", "Measured: standard entropy 46.5 J/(mol K) (polycrystal, 298.15 K, relaxation calorimetry)."], "structure": {"cell": {"a": 4.545, "b": 5.513, "c": 4.894}, "sites": [["Ti", "4c", 0, 0.1757, 0.25], ["O", "8d", 0.2289, 0.1182, 0.5808]], "relaxed_in": "r²SCAN", "starting_structure": "a measured one from the Crystallography Open Database"}, "ground_state": {"method": "r²SCAN", "program": "dft", "energy_above_hull_meV_per_atom": 8, "magnetic_order": "none"}, "notes_on_the_results": {"notes": ["The zone's boundary is listed only where a wave doubles the cell. The softest mode there has 85% of its kinetic energy on Ti and 15% on O. Ti moves furthest.", "The remaining notes are on the crystal's structure and ground state.", "The crystal lies 8 meV per atom above another structure of this formula, a measured one (COD 7206075) in space group I4_1/amd."]}, "run_times": {"this_property": ["r²SCAN single point, 11 runs (12 atoms, 128 k-points): 9 to 22 s each on 4 vCPUs (AMD EPYC), summing to 3.2 min.", "r²SCAN single point, 53 runs: from 10 s (24 atoms, 64 k-points) to 44 s (48 atoms, 32 k-points) on 16 vCPUs (AMD EPYC), summing to 17 min.", "r²SCAN DFPT permittivity and Born charges with their ground state (12 atoms, 72 k-points, further k-points of its own for the field's response): 8 s on 16 vCPUs (AMD EPYC).", "phonopy, phonon spectrum and thermal properties from given force constants (12 atoms): 3 s on 4 vCPUs (AMD EPYC).", "phonopy, phonon density of states from given force constants (12 atoms): 3 s on 4 vCPUs (AMD EPYC).", "phonopy, phonon dispersion from given force constants (12 atoms): 2 s on 4 vCPUs (AMD EPYC).", "Together these used 4.7 vCPU-hours."]}}